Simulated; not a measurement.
{"formula": "Nb2V3Mn", "space_group": "P6_3/mmc", "property": "relaxed structure and formation energy", "method": {"name": "r²SCAN", "program": "dft", "known_error": "On magnetic metals in our tests, it missed measured formation enthalpies by 0.08 eV per atom and volumes by 2% on average. Its competing phases and elements may have used any of our builds. Put on one zero, their energies agreed within 0.13 meV per atom in nine of ten, but about one magnetic run in fifty ended in another state."}, "notes": ["A learned potential took the relaxation's first steps, and DFT finished it. No distortion of lower symmetry was looked for, except any that an order of spins or orbitals brings, so the crystal may be unstable against one.", "The hull is built from a list of measured and predicted phases of these elements, in the same method. Most of those were relaxed by a learned potential and then loosely by DFT, which in a few left the potential's cell as it was.", "In our tests the cohesive energies of 22 transition metals missed by 0.4 eV per atom on average, and a compound carries its elements' errors in proportion.", "The states at the Fermi level are averaged over about 0.1 eV.", "The formation energy is relative to bcc Nb, bcc V and antiferromagnetic δ-Mn (lower in r²SCAN than its usual form).", "r²SCAN can give a metal moments that are too large, or that the real one lacks, and can choose the wrong order."], "caution": "Some of these results are doubtful; see the notes after them.", "structure": {"cell": {"a": 5.077, "c": 7.909}, "sites": [["Nb", "4f", "1/3", "2/3", 0.0591], ["V", "6h", 0.833, 0.666, 0.25], ["Mn", "2a", 0, 0, 0]], "relaxed_in": "r²SCAN", "before_relaxation": {"source": "a calculated one from the Open Quantum Materials Database", "space_group": "P6_3/mmc", "cell": {"a": 5.064, "c": 7.875}, "sites": [["Nb", "4f", "1/3", "2/3", 0.0586], ["V", "6h", 0.8333, 0.6666, 0.25], ["Mn", "2a", 0, 0, 0]]}}, "values": {"formation_energy_eV_per_atom": -0.09, "energy_above_hull_meV_per_atom": 16, "cohesive_energy_eV_per_atom": 5.11, "band_gap_eV": 0.0, "states_at_fermi_level_per_eV_per_atom": 0.51, "unenhanced_sommerfeld_coefficient_mJ_per_K2_per_mol_of_atoms": 1.2, "density_g_per_cm3": 7.4, "volume_Å3_per_atom": 14.72, "magnetic_order": "antiferromagnetic", "kind_of_order_is_decided_in_this_method": true, "net_moment_μB_per_formula_unit": 0.0, "dimensions_of_bonding": 3, "is_polar": false, "nearest_neighbours_Å": {"V–Mn": 2.46, "Nb–V": 2.85}, "neighbours": {"Nb": "9 V (3 at 2.85 and 6 at 2.95 Å), 3 Mn at 2.97 Å and 4 Nb (1 at 3.02 and 3 at 3.08 Å)", "V": "2 Mn at 2.46 Å, 4 V (2 at 2.53 and 2 at 2.54 Å) and 6 Nb (2 at 2.85 and 4 at 2.95 Å) [icosahedron]", "Mn": "6 V at 2.46 Å and 6 Nb at 2.97 Å [icosahedron]"}, "shortest_distances_of_other_pairs_Å": {"Mn–Mn": 3.95}, "lowest_mixture_of_other_formulas": [{"formula": "NbV2", "space_group": "P6_3/mmc", "share_of_atoms": 0.5, "formation_energy_eV_per_atom": -0.063, "structure_is_by_analogy": true}, {"formula": "VMn", "space_group": "Pm-3m", "share_of_atoms": 0.333, "formation_energy_eV_per_atom": -0.224, "structure_is_from": "the Materials Project"}, {"formula": "Nb", "share_of_atoms": 0.167}], "energy_above_that_mixture_meV_per_atom": 16}, "notes_on_the_results": {"notes": ["Another structure of this formula, one built by analogy with a form of Ta₂V₃Mn, in space group R-3m, lies 16 meV per atom below the crystal. That structure has a formation energy of −0.106 eV per atom and 14.6 Å³ per atom, and is listed with 6 atoms in its primitive cell. On its own mesh of k-points, that structure's gap is zero in r²SCAN.", "In its magnetic order, a distortion strains the crystal by up to 0.2%, which is averaged out in the structure that is given."]}, "run_times": {"relaxation_and_ground_state": ["The learned potential PET-OMat, first guess at the structure, which DFT may not use (12 atoms): 7 s on 4 vCPUs (AMD EPYC).", "r²SCAN single point, 12 runs (12 atoms): from 8 s (245 k-points, light settings) to 32 s (245 k-points, spin-polarised, light settings) on 4 vCPUs, summing to 4.2 min.", "r²SCAN single point, 24 runs (spin-polarised): from 10 s (12 atoms, 245 k-points, light settings) to 41 s (24 atoms, 350 k-points) on 16 vCPUs, summing to 9.0 min.", "r²SCAN relaxation, 6 runs: from 7 s (12 atoms, 320 k-points, 5 steps) to 1.9 min (24 atoms, 120 k-points, spin-polarised, 8 steps) on 16 vCPUs, summing to 3.8 min.", "r²SCAN single point, 2 runs (12 atoms, spin-polarised, light settings): 40 s (240 k-points) and 45 s (245 k-points) on 4 vCPUs.", "r²SCAN single point with band energies (24 atoms, 240 k-points, bands at 137 k-points, spin-polarised): 79 s on 16 vCPUs (AMD EPYC).", "Together these used 4.1 vCPU-hours."]}}